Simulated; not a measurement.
{"formula": "MgPd3Sb", "space_group": "P2/m", "property": "electric field gradients and quadrupole couplings", "method": {"name": "r²SCAN", "program": "our DFT code", "known_error": "In our tests on 74 crystals, 83 quadrupole couplings of various elements lay typically 10% from the measured ones, and within 25% four times in five, though small ones can be far off."}, "notes": ["The gradients are for atoms at rest. Vzz is the tensor's principal value of largest size. A coupling is the size of eQVzz/h, for the isotope's tabulated quadrupole moment Q (Stone, IAEA, INDC(NDS)-0833, 2021). A site's number counts its element's sites in the structure's order.", "Spin–orbit coupling is left out, which can move the gradients at and beside Sb. In our tests it moved some heavy elements' by next to nothing, and Bi's in Bi₂Se₃ by over half."], "caution": "Some of these results are doubtful; see the notes after them.", "structure": {"cell": {"a": 5.449, "b": 4.145, "c": 8.433, "beta": 107.45}, "sites": [["Mg", "2m", 0.1724, 0, 0.8466], ["Pd", "1b", 0, 0.5, 0], ["Pd", "1e", 0.5, 0.5, 0], ["Pd", "2m", 0.3315, 0, 0.1836], ["Pd", "2n", 0.0936, 0.5, 0.3488], ["Sb", "2n", 0.4089, 0.5, 0.6626]], "relaxed_in": "r²SCAN", "starting_structure": "a calculated one from the Alexandria database"}, "values": {"sites": {"Mg": {"Vzz_1e21_V_per_m2": 0.76, "asymmetry": 0.0, "isotope": "25Mg", "quadrupole_coupling_size_MHz": 3.65, "highest_NQR_line_MHz": 1.09}, "Pd1": {"Vzz_1e21_V_per_m2": 3.07, "asymmetry": 0.87, "isotope": "105Pd", "quadrupole_coupling_size_MHz": 49.1, "highest_NQR_line_MHz": 13.2}, "Pd2": {"Vzz_1e21_V_per_m2": -5.76, "asymmetry": 0.88, "isotope": "105Pd", "quadrupole_coupling_size_MHz": 91.9, "highest_NQR_line_MHz": 24.8}, "Pd3": {"Vzz_1e21_V_per_m2": -3.18, "asymmetry": 0.57, "isotope": "105Pd", "quadrupole_coupling_size_MHz": 50.7, "highest_NQR_line_MHz": 14.4}, "Pd4": {"Vzz_1e21_V_per_m2": -4.13, "asymmetry": 0.13, "isotope": "105Pd", "quadrupole_coupling_size_MHz": 65.9, "highest_NQR_line_MHz": 19.7}, "Sb": {"Vzz_1e21_V_per_m2": 13.8, "asymmetry": 0.75, "Vzz_axis": "at 81° to its shortest bond (to Pd)", "isotope": "121Sb", "quadrupole_coupling_size_MHz": 182, "highest_NQR_line_MHz": 50.0}}}, "ground_state": {"method": "r²SCAN", "program": "our DFT code", "energy_above_hull_meV_per_atom": 87, "magnetic_order": "none"}, "notes_on_the_results": {"notes": ["By Löwdin's projections, Sb's p orbital along the axis of Vzz holds 1.08 electrons, and the two across it 1.22 each on average. These counts move charge from anions to cations, so they compare only between sites with like neighbours, and to about 0.03 electron. In our tests an imbalance of under 0.2 electron followed the gradient poorly.", "The gradient at Pd1, Pd2, Pd3 and Pd4 is what is left of large parts that cancel. In our repeats of gradients over 0.3 × 10²¹ V/m² that passed our other checks, our DFT code's and VASP's sizes differed by over a quarter at 3 of 36 sites of Pd and 12 of 55 of Pt.", "At Mg, Pd1, Pd2, Pd3 and Pd4, a coarser mesh of k-points may change the gradient by up to a quarter, or by 0.04 × 10²¹ V/m² where it is small.", "Where the asymmetry is near 1, Vzz's sign and axis say little."]}, "run_times": {"this_property": ["Our DFT code, r²SCAN single point with electric field gradients, 2 runs (10 atoms): 52 s (1,056 k-points) and 55 s (2,100 k-points) on 16 vCPUs (Intel Xeon).", "Our DFT code, r²SCAN single point (10 atoms, 486 k-points): 33 s on 16 vCPUs (Intel Xeon).", "Together these used 37 vCPU-minutes."]}}